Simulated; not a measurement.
{"formula": "C12H36I4O6S6Zn", "space_group": "R-3", "property": "relaxed structure and formation energy", "method": {"name": "r²SCAN+rVV10", "program": "dft", "known_error": "On molecular and organic crystals with hydrogen in our tests, none with a Hubbard U, it put 14 formation energies 0.1 eV per atom below their measured enthalpies, and made volumes 5% too small, on average. Its competing phases and elements may have used any of our builds. Put on one zero, their energies agreed within 0.13 meV per atom in nine of ten, but about one magnetic run in fifty ended in another state."}, "notes": ["The values with spin–orbit coupling rest on a further run, with no atom moved. All the others leave it out.", "The hull is built from a list of measured and predicted phases of these elements, in the same method. Most of those were relaxed by a learned potential and then loosely by DFT, which in a few left the potential's cell as it was.", "The formation energy leaves out zero-point energy, which matters with so much hydrogen.", "The cohesive energy is relative to free atoms, and not to free molecules.", "An organic compound can lie far above the hull and still keep, since its bonds change only over high barriers.", "The groups are judged by their atoms' distances, and leave out bonds to metals.", "A label such as H1 counts that element's sites, in the structure's order.", "Our list of phases has no other structure of this formula, so none was compared.", "In a crystal of molecules, the gap in r²SCAN+rVV10 was typically 35 to 45% narrower than by G₀W₀ in our tests.", "With spin–orbit coupling a gap in r²SCAN+rVV10 is usually too narrow, so it needn't be nearer the real one than the gap without."], "values": {"formation_energy_eV_per_atom": -0.329, "energy_above_hull_meV_per_atom": 123, "cohesive_energy_eV_per_atom": 3.71, "band_gap_eV": 2.1, "gap_is_direct": true, "least_direct_gap_eV": 2.1, "density_g_per_cm3": 2.32, "volume_Å3_per_atom": 11.47, "magnetic_order": "none", "formation_energy_with_spin_orbit_eV_per_atom": -0.328, "band_gap_with_spin_orbit_eV": 2.0, "least_direct_gap_with_spin_orbit_eV": 2.0, "covalent_groups_of_non_metals_per_formula_unit": {"C2H6OS": 6, "I2": 1}, "dimensions_of_bonding": 0, "is_polar": false, "nearest_neighbours_Å": {"H–C": 1.09, "O–S": 1.53, "Zn–O": 2.1, "I–I": 2.91, "H–I": 2.97}, "neighbours": {"Zn": "6 O at 2.10 Å [ZnO₆ octahedron]", "H1, H2, H3, H4, H5 and H6": "1 C at 1.09 Å", "C1 and C2": "3 H at 1.09 Å and 1 S at 1.79 Å", "O": "1 S at 1.53 Å and 1 Zn at 2.10 Å (S–O–Zn 118°)", "S": "1 O at 1.53 Å and 2 C at 1.79 Å", "I1": "6 H (3 at 2.97 and 3 at 3.01 Å) (bonded to other atoms) and 1 I at 3.29 Å", "I2": "2 I at 2.91 and 3.29 Å (180° apart)"}, "lowest_mixture_of_other_formulas": [{"formula": "CH4", "space_group": "I-43m", "share_of_atoms": 0.423, "formation_energy_eV_per_atom": -0.258, "structure_is_from": "the Materials Project"}, {"formula": "(H3O)I·2H2O", "space_group": "Cc", "share_of_atoms": 0.339, "formation_energy_eV_per_atom": -0.923, "structure_is_by_analogy": true}, {"formula": "C", "share_of_atoms": 0.1}, {"formula": "S", "share_of_atoms": 0.092}, {"formula": "ZnI2", "space_group": "I4_1/acd", "share_of_atoms": 0.046, "formation_energy_eV_per_atom": -0.673, "structure_is_from": "the Materials Project"}], "energy_above_that_mixture_meV_per_atom": 123}, "structure": {"cell": {"a": 11.649, "c": 19.026}, "sites": [["Zn", "3a", 0, 0, 0], ["H", "18f", 0.0008, 0.3732, 0.2961], ["H", "18f", 0.0158, 0.7353, 0.1685], ["H", "18f", 0.0116, 0.7607, 0.651], ["H", "18f", 0.0136, 0.2486, 0.1949], ["H", "18f", 0.062, 0.613, 0.1898], ["H", "18f", 0.0501, 0.79, 0.3047], ["C", "18f", 0.0112, 0.6585, 0.9859], ["C", "18f", 0.0155, 0.3132, 0.1528], ["O", "18f", 0.0592, 0.1713, 0.0606], ["S", "18f", 0.044, 0.7874, 0.9244], ["I", "6c", 0, 0, 0.2505], ["I", "6c", 0, 0, 0.4234]], "relaxed_in": "r²SCAN+rVV10", "before_relaxation": {"source": "a measured one from the Crystallography Open Database", "space_group": "R-3", "cell": {"a": 11.84, "c": 19.711}, "sites": [["Zn", "3a", 0, 0, 0], ["H", "18f", 0.0003, 0.3575, 0.3057], ["H", "18f", 0.0013, 0.709, 0.1695], ["H", "18f", 0.008, 0.7491, 0.6441], ["H", "18f", 0.0169, 0.2471, 0.1866], ["H", "18f", 0.0407, 0.6049, 0.1891], ["H", "18f", 0.0438, 0.7726, 0.3042], ["C", "18f", 0.0075, 0.6586, 0.9818], ["C", "18f", 0.0158, 0.3022, 0.1512], ["O", "18f", 0.0576, 0.1692, 0.0589], ["S", "18f", 0.0416, 0.7893, 0.9254], ["I", "6c", 0, 0, 0.2587], ["I", "6c", 0, 0, 0.4279]]}}, "measured": ["Measured at 298 K: a = 11.840 Å and c = 19.711 Å (Acta Crystallographica E, 2013; COD 2238718). The relaxed volume is 6.6% smaller. In the measured cell, the relaxed fractional coordinates put every atom but H within 0.17 Å of its measured place, and every H within 0.28 Å. A measured place of H is often rough, above all where it was found with X-rays, which hardly see H and put it too near the atom that it is bonded to."], "notes_on_the_results": {"notes": ["DFT reaches this structure both by itself and after a learned potential has taken the relaxation's first steps. No distortion of lower symmetry was looked for, except any that an order of spins or orbitals brings, so the crystal may be unstable against one.", "Its volume ends 7% smaller than in the measured structure from which it began. The calculation leaves out thermal and zero-point expansion.", "The strongest bonds, judged by their lengths, form separate ZnH₃₆C₁₂O₆S₆ and I₄ groups, and the shortest contact between those is H–H at 2.46 Å. That joins two of one kind of part, and not parts of different kinds. Between atoms other than H it is C–C at 3.61 Å.", "The formation energy is relative to hcp Zn, H₂ molecules, graphite, O₂ molecules, orthorhombic S₈ and solid I₂.", "No moments survive from a start with parallel spins.", "The band gap is direct, at a point near k = (0, 0, 0.66). The valence bands are as high at the zone-boundary point k = (0.5, 0, 0.5), to within 0.01 eV. Here k is in the reciprocal axes of the conventional cell."]}, "run_times": {"relaxation_and_ground_state": ["The learned potential PET-MAD, first guess at the structure, which DFT may not use (65 atoms): 22 s on 4 vCPUs (AMD EPYC).", "r²SCAN+rVV10 single point, 3 runs (65 atoms): from 4 s (9 k-points) to 13 s (3×3×3 k-mesh, spin-polarised) on 16 vCPUs (AMD EPYC), summing to 27 s.", "r²SCAN+rVV10 relaxation, 4 runs (65 atoms): from 13 s (9 k-points, 9 steps) to 31 s (4×4×4 k-mesh, 2 steps) on 16 vCPUs, summing to 89 s.", "r²SCAN+rVV10 single point with band energies, 2 runs (65 atoms, 3×3×3 k-mesh): 19 s (bands at 31 k-points) and 26 s (bands at 29 k-points) on 16 vCPUs.", "r²SCAN+rVV10+SOC single point with band energies, 2 runs (65 atoms, 9 k-points): 17 s (bands at 11 k-points) and 42 s (with a search for the band edges over many further k-points) on 16 vCPUs (AMD EPYC).", "Together these used 60 vCPU-minutes."]}}